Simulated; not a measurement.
{"formula": "Y2RuIr3P4", "space_group": "P-4m2", "property": "Mössbauer parameters", "of": {"nucleus": "99Ru"}, "method": {"name": "r²SCAN", "program": "dft", "known_error": "In our tests its isomer shifts missed 11 measured ones by 0.06 mm/s on average, of a range of 1.9."}, "notes": ["The parameters are for atoms at rest. Velocities are for the γ ray of 89.4 keV. The coupling is eQVzz, for the excited level's tabulated quadrupole moment Q of +231 mb (Stone, IAEA, INDC(NDS)-0833, 2021).", "The isomer shift is against Ru metal, from the density at the nucleus by a straight line that is fitted to the measured shifts of 11 sites. Four of those are complex ions, which we calculated in salts of our own choice. We haven't compared this nucleus's calculated couplings with measured ones.", "Spin–orbit coupling is left out, which can move the gradients at and beside Ir. In our tests it moved some heavy elements' by next to nothing, and Bi's in Bi₂Se₃ by over half."], "structure": {"cell": {"a": 4.134, "c": 9.368}, "sites": [["Y", "2g", 0, 0.5, 0.261], ["Ru", "1a", 0, 0, 0], ["Ir", "1b", 0.5, 0.5, 0], ["Ir", "2g", 0, 0.5, 0.6148], ["P", "1c", 0.5, 0.5, 0.5], ["P", "1d", 0, 0, 0.5], ["P", "2g", 0, 0.5, 0.8667]], "relaxed_in": "r²SCAN", "starting_structure": "a calculated one from the Alexandria database"}, "values": {"sites": {"Ru": {"isomer_shift_mm_per_s": -0.53, "quadrupole_coupling_mm_per_s": -0.44, "Vzz_1e21_V_per_m2": -5.7, "asymmetry": 0, "Vzz_axis": "along c"}}}, "ground_state": {"method": "r²SCAN", "program": "dft", "energy_above_hull_meV_per_atom": 21, "magnetic_order": "none"}, "notes_on_the_results": {"notes": ["By Löwdin's projections, Ru's d orbitals hold 7.51 electrons, and dxy + dx²−y² − (dxz + dyz)/2 − dz² is −0.31, with z along the axis of Vzz. These counts move charge from anions to cations, so they compare only between sites with like neighbours, and to about 0.03 electron. A positive imbalance makes Vzz more positive, but uneven p orbitals, which aren't counted, often outweigh it."]}, "run_times": {"this_property": ["r²SCAN single point with electric field gradients (10 atoms, 2,352 k-points): 18 s on 16 vCPUs (AMD EPYC).", "r²SCAN single point with electric field gradients (10 atoms, 1,152 k-points): 47 s on 4 vCPUs (AMD EPYC).", "r²SCAN single point (10 atoms, 576 k-points): 38 s on 4 vCPUs (AMD EPYC).", "Together these used 10 vCPU-minutes."]}}